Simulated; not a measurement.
{"formula": "MnGeAs2", "space_group": "I-42d", "property": "relaxed structure and ground state", "method": {"name": "PBE0", "program": "dft", "in_general": "The crystal is relaxed with density functional theory in a plane-wave PAW code, using PBE0, a hybrid functional with a quarter of exact exchange, with spin. DFT starts from a learned potential's guess (PET-MAD or PET-OMat) where that lies near the starting structure, and from the starting structure too where the guess goes far. A few collinear magnetic orders are tried wherever a moment survives, and the relaxation keeps the starting symmetry unless such an order lowers it. All this is at 0 K, for perfectly ordered crystals, without zero-point energy, spin–orbit coupling, a Hubbard U or long-range dispersion forces. Here r²SCAN relaxes each crystal first and searches its magnetic orders. PBE0 then relaxes it again on a coarser k-mesh, and its energy is corrected to the usual mesh by the change that r²SCAN shows between the two. In HSE06, where we tested it, that leaves an error of about 2 meV per atom in an insulator, and up to 20 in a metal. Where both functionals give a crystal no moments and a gap of over 0.15 eV, and r²SCAN shows that the coarser mesh displaces its structure, that is corrected in the same way."}, "values": {"volume_Å3_per_atom": 23.91, "density_g_per_cm3": 4.82, "formation_energy_eV_per_atom": -0.236, "band_gap_eV": 2.39, "least_direct_gap_eV": 2.45, "magnetic_order": "antiferromagnetic", "net_spin_moment_μB_per_formula_unit": 0.0, "largest_atomic_spin_moment_μB": 4.32}, "structure": {"cell": {"a": 5.876, "c": 11.077}, "sites": [["Mn", "4a", 0, 0, 0], ["Ge", "4b", 0, 0, 0.5], ["As", "8d", 0.2684, 0.25, 0.125]], "relaxed_in": "PBE0", "starting_structure": "a calculated one from the Alexandria database", "before_relaxation": {"space_group": "I-42d", "cell": {"a": 5.791, "c": 11.388}, "sites": [["Mn", "4a", 0, 0, 0], ["Ge", "4b", 0, 0, 0.5], ["As", "8d", 0.2445, 0.25, 0.125]]}}, "notes_on_the_results": {"notes": ["Relaxed MnGeAs₂: space group I-42d, 8 atoms in the primitive cell, 23.91 Å³ per atom, 4.82 g/cm³", "Neighbours: Mn has 4 As at 2.56 Å [MnAs₄ tetrahedron, angles 107 to 115°]. Ge has 4 As at 2.43 Å [GeAs₄ tetrahedron]. As has 2 Ge at 2.43 Å and 2 Mn at 2.56 Å.", "Formation energy: −0.236 eV per atom, from antiferromagnetic δ-Mn (space group Im-3m, not its usual form), Ge (space group Fd-3m) and grey As (space group R-3m).", "Magnetism: antiferromagnetic, with no net moment. Spins are opposed in all of the Mn–Mn pairs at 4.04 Å. The spins form alternating (001) layers, 2.8 Å apart. The moments within atomic spheres, whose radii are about 0.4 of each atom's shortest bond and so grow with it, are Mn ±4.32 μB. r²SCAN searched the magnetic orders from six collinear starts, and its best with opposed spins was then relaxed in PBE0, as were parallel spins. In PBE0 it lies 77 meV per Mn below them. On PBE0's own k-mesh, which can miss the band edges, the parallel state's gap is 1.06 eV, against this one's 2.40. In r²SCAN itself, the best order with opposed spins lies 127 meV per Mn below parallel spins. The parallel state has little or no gap there.", "r²SCAN had relaxed the crystal to 23.45 Å³ per atom.", "Band gap (PBE0): 2.39 eV, indirect, from Γ to the zone-boundary point k = (0, 0, 1). The least direct gap is 2.45 eV, at Γ. On this structure r²SCAN's gap is 1.19 eV, and its least direct gap is 1.44 eV. Here k is in the reciprocal axes of the conventional cell."]}, "run_times": {"this_calculation": ["The learned potential PET-OMat, first guess at the structure, which DFT may not use (8 atoms): 14 s on 4 vCPUs (AMD EPYC).", "r²SCAN single point, 11 runs (8 atoms, spin-polarised): from 6 s (32 k-points) to 30 s (432 k-points) on 4 vCPUs (AMD EPYC), summing to 2.9 min.", "r²SCAN single point, 4 runs (16 atoms, spin-polarised, light settings): from 7 s (100 k-points) to 20 s (108 k-points) on 16 vCPUs (AMD EPYC), summing to 49 s.", "r²SCAN relaxation, 2 runs (8 atoms, spin-polarised, 5 steps): 6 s (75 k-points) and 10 s (200 k-points) on 16 vCPUs (AMD EPYC).", "PBE0 single point, 2 runs (8 atoms, 32 k-points, spin-polarised): 32 to 37 s each on 16 vCPUs (Intel Xeon).", "PBE0 single point, 2 runs (8 atoms, 32 k-points, spin-polarised): 94 s to 1.9 min each on 16 vCPUs.", "PBE0 relaxation, 2 runs (8 atoms, 32 k-points, spin-polarised, 5 steps): 55 s to 2.0 min each on 16 vCPUs (AMD EPYC).", "r²SCAN single point with band energies (8 atoms, 200 k-points, bands at 62 k-points, spin-polarised): 16 s on 16 vCPUs (Intel Xeon).", "r²SCAN single point with band energies (8 atoms, 200 k-points, bands at 12 k-points, spin-polarised): 20 s on 4 vCPUs (AMD EPYC).", "PBE0 single point with band energies (8 atoms, 75 k-points, bands at 4 k-points, spin-polarised): 97 s on 16 vCPUs (Intel Xeon).", "Together these used 3.0 vCPU-hours."]}}